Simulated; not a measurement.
{"fragment": "HCl", "formula": "HCl", "face": "TaSi₂(10-12)", "about": "Part of a network of reactions for the thermal atomic layer deposition of TaSi2 on itself. The slab was cut from the crystal at rev-vdW-DF2's lattice (a = 4.800, c = 6.586 Å), and is 7.6 Å thick, with its lowest 52% of atoms held and Si outermost. In rev-vdW-DF2 it had the lowest surface energy of 24 endings of 6 low-index faces that aren't polar, each in its smallest cell, at chemical potentials midway between those of the film's equilibria with its two neighbouring solids. In rev-vdW-DF2's tests of this slab with Cl, CO and an adatom, a finer k-mesh than the energies' moved an energy of adsorption by up to 0.009 eV (0.6%), a wider cell (where the site was the same) by 0.01 eV (0.7%), and more held layers by 0.06 eV (3.8%), where the percentages are of those energies' mean size.", "method": "Plane-wave PAW DFT. rev-vdW-DF2 made the structures and vibrations, from starts that learned potentials proposed, and r²SCAN+rVV10, optB88-vdW and RPBE are single points on those structures. optB88-vdW is close kin to rev-vdW-DF2, so their agreement shows little, and RPBE has no dispersion, so it binds large fragments too weakly. A star marks what is adsorbed. Each fragment is alone in its cell on a clean face, where a film that grows is crowded and rough. Energies are electronic, with no zero-point energy unless they say so. The slab is Ta27Si60, with its lowest 45 atoms held, in a cell of 1.53 nm² by 22.5 Å, with a dipole correction. Its k-mesh is 2×2 shifted for structures and 3×3 shifted for energies, which are extrapolated from a Gaussian smearing of 0.2 eV. Each energy had a search for lower electronic states. rev-vdW-DF2's also tested for a magnet, and the other methods have spin only where it found one. Free molecules and solids were relaxed in rev-vdW-DF2 too, in cells and meshes of their own, and each method has one cutoff for them and the slab. Atoms count as bonded within 1.22 times the sum of their covalent radii plus 0.1 Å, and hollows of different stacking aren't told apart. Wavenumbers are with the slab held still, so by the reduced mass the stretch of a bond to one of its atoms is too low, by up to about half where that atom is much the lighter.", "search": "The learned potential PET-MAD relaxed 32 starts, which were made by docking it at random sites. It then tried 16 changes to the lowest. Another learned potential relaxed 48 more starts. DFT relaxed 5 of the proposed structures.", "known_errors": ["Against 9 binding energies of H, O and small molecules on Ru, Rh and Ir, derived from measurements, the mean absolute error was 0.33 eV (29% of the mean size) in rev-vdW-DF2, 0.49 (43%) in r²SCAN+rVV10, 0.33 (29%) in optB88-vdW and 0.29 (25%) in RPBE. In rev-vdW-DF2, all of them were too strong. RPBE's error is mostly that of NH₃ and two alkanes, which it binds too weakly or not at all. In rev-vdW-DF2, 7 differences between them of over 0.2 eV (0.61 on average) were 25% off, and 100% had the right sign. So rev-vdW-DF2 missed our pass mark (0.2 eV and 25%, with differences under 50% off and 85% right in sign). Trends between faces are barely tested. No measured case had a halogen, a precursor or a large ligand, or was on Mo or a compound.", "A random 75 early fragments were searched again, about three times as hard and from another seed. In rev-vdW-DF2 that found a state over 0.1 eV lower (3% of a mean formation energy) in 6 of them, by at most 0.8 eV. The larger ones among them had had about 50 to 65 starts on PET-MAD, where later ones have 112."], "first_starts_that_became_something_else_on_PET-MAD": {"Cl* + H*": 5}, "adsorption_energy_eV": {"reaction": "HCl(g) → HCl*", "rev-vdW-DF2": -0.24, "r²SCAN+rVV10": -0.24, "optB88-vdW": -0.28, "RPBE": 0.01, "range": "0.29 eV, 151% of their mean size (0.04 eV without RPBE)", "signs": "too near zero to tell"}, "desorption": {"about": "Whole, by detailed balance with an ideal gas, assuming that every collision sticks with no barrier, on 15 sites a nm². It may react sooner. The adsorbate's atoms vibrate harmonically on a rigid slab, with imaginary modes and those under 50 cm⁻¹ raised to that, which understates the entropy of what is loosely bound.", "°C": [200, 300, 400], "rev-vdW-DF2_zero_point_change_on_adsorbing_eV": 0.02, "free_energy_of_adsorption_at_10_Pa_eV": {"rev-vdW-DF2": [0.71, 0.9, 1.09], "r²SCAN+rVV10": [0.72, 0.91, 1.1], "optB88-vdW": [0.68, 0.87, 1.06]}, "log10_rate_constant_per_s": {"rev-vdW-DF2": [11.7, 12.0, 12.2], "r²SCAN+rVV10": [11.8, 12.1, 12.3], "optB88-vdW": [11.3, 11.7, 12.0], "range": [0.5, 0.4, 0.3]}, "unbound_at_this_structure_or_too_weakly_bound_for_a_rate_in": ["RPBE"]}, "in_rev-vdW-DF2": {"bonded": "no bond to the slab", "bonds_to_the_slab_Å": "none, and the nearest contact is 2.66 Å", "own_bonds_Å": {"Cl1–H2": 1.31}, "bader_charge_e": -0.08, "bader_charges_e": {"Cl1": -0.33, "H2": 0.25}, "work_function_eV": {"clean": 4.94, "with_it": 5.17}, "largest_move_of_a_slab_atom_Å": 0.02, "wavenumbers_cm-1": "20 25 57 237 309 2523", "structure_Å": "Cl1 0.00 0.00 2.65; H2 0.76 -0.18 1.60"}, "run_times": ["a search for a fragment's poses with the learned potential PET-MAD (89 atoms): 160 s on 16 vCPUs (AMD EPYC).", "relaxations with a learned potential, and not DFT (89 atoms): 7 s on one shared H100.", "rev-vdW-DF2 relaxation of a slab, 6 runs (87 to 89 atoms): 36 to 340 s each on 16 vCPUs (AMD EPYC).", "rev-vdW-DF2 single point on a slab, with a search for lower electronic states, 3 runs (87 to 89 atoms): 24 to 359 s each on 16 vCPUs (AMD EPYC).", "r²SCAN+rVV10 single point on a slab, with a search for lower electronic states, 2 runs (87 to 89 atoms): 109 to 251 s each on 16 vCPUs (AMD EPYC, Intel Xeon).", "optB88-vdW single point on a slab, with a search for lower electronic states, 2 runs (87 to 89 atoms): 45 to 120 s each on 16 vCPUs (AMD EPYC).", "RPBE single point on a slab, with a search for lower electronic states, 2 runs (87 to 89 atoms): 39 to 44 s each on 16 vCPUs (AMD EPYC).", "rev-vdW-DF2 force constants of an adsorbate by finite differences in the DFT code (89 atoms): 281 s on 16 vCPUs (AMD EPYC)."]}